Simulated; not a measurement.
{"formula": "HgHfSe2", "space_group": "R-3m", "property": "refractive index and optical absorption", "method": {"name": "r²SCAN+rVV10 by independent particles, moved to HSE06's gap, without excitons, local fields, phonons or spin–orbit coupling", "program": "dft", "known_error": "In our tests on 54 crystals with direct gaps over 1.2 eV, it missed the refractive index measured below the gap by 3% on average, while Abbe numbers were about a quarter too high, and absorption near the edge was often only half the measured."}, "notes": ["Coordinates of k are in the reciprocal axes of the conventional cell.", "The remaining notes are on the crystal's structure and ground state.", "Without spin–orbit coupling, a narrow gap in r²SCAN+rVV10 of a compound of Sb, Te, Hg or Tl can be too wide as well as too narrow."], "caution": "The crystal's structure or ground state is in some doubt; see the notes after the results.", "structure": {"cell": {"a": 3.715, "c": 26.867}, "sites": [["Hg", "3a", 0, 0, 0], ["Hf", "3b", 0, 0, 0.5], ["Se", "6c", 0, 0, 0.2255]], "relaxed_in": "r²SCAN+rVV10", "starting_structure": "a calculated one from the Alexandria database"}, "values": {"refractive_index_at_long_wavelengths": 3.34, "electronic_permittivity": 11.1, "refractive_index_at_589_nm": 4.14, "refractive_index_at_589_nm_by_polarisation": {"across c": 4.56, "along c": 3.2}, "birefringence_at_long_wavelengths": 0.073, "birefringence_at_589_nm": 1.359, "abbe_number": null, "onset_of_direct_absorption_at_1_per_μm_eV": 0.81, "onset_above_band_gap_eV": 0.02, "onset_of_direct_absorption_at_10_per_μm_eV": 1.9, "direct_absorption_at_589_nm_per_μm": 18, "efficiency_of_an_ideal_solar_cell_0.5_μm_thick_by_direct_absorption_percent": 25.0}, "ground_state": {"method": "r²SCAN+rVV10", "program": "dft", "energy_above_hull_meV_per_atom": 45, "magnetic_order": "none"}, "notes_on_the_results": {"notes": ["Every transition is moved up by 0.18 eV, which makes the least direct gap 0.79 eV, as in HSE06. That is also its band gap.", "The transition across r²SCAN+rVV10's least direct gap, at the zone-boundary point k = (0.5, 0, 0.5), is allowed: its Kane energy 2|p|²/m is 1.01 eV, as a mean over polarisations (0.72 across c and 1.6 along c).", "The polarisations' onsets lie close together: their spread, from where one reaches 1 per μm to where all do, is 0.03 eV.", "Up to 8 eV, the mean ε₂, smoothed by 0.1 eV, has peaks of 18 at 2.5 eV, 10 at 3.4 eV and 9.3 at 5.7 eV.", "Light of 589 nm lies above the direct gap, so the index there is the real part of a complex one, which we haven't tested and which can change fast with the wavelength. The mean index doesn't rise from 656 nm to 486, where it is 3.98 and 3.78, so it has no Abbe number.", "Sunlight (AM1.5G) offers 55.2 mA/cm² above the band gap of 0.79 eV, of which a film 500 nm thick on a mirror, with no reflection at its front, absorbs 53.6. With only the radiative loss of a perfect absorber with that gap, a film's efficiency would be 25.0%.", "The onsets share the error of HSE06's gap. In our tests on 27 semiconductors to which it gave under 1 eV, HSE06 missed the measured gap by 0.2 eV on average.", "The remaining notes are on the crystal's structure and ground state.", "The crystal's relaxation began in space group C2/m with 4 atoms in the primitive cell, and ended within 0.03 Å of the higher symmetry of space group R-3m.", "The crystal's strongest bonds, judged by their lengths, formed layers before its relaxation, and now form a three-dimensional network."]}, "run_times": {"this_property": ["HSE06 single point with band energies, 2 runs (4 atoms, 147 k-points): 9 s (bands at 1 k-point) and 29 s (bands at 7 k-points) on 16 vCPUs.", "r²SCAN+rVV10 single point with independent-particle optics (4 atoms, 300 k-points, 64 bands, k·p interpolation between the k-points): 28 s on 4 vCPUs (AMD EPYC).", "r²SCAN+rVV10 single point with independent-particle optics (4 atoms, 300 k-points, 1 k-point for the optics, 12 empty bands): 16 s on 4 vCPUs (AMD EPYC).", "Together these used 13 vCPU-minutes."]}}